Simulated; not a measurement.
{"material": "amorphous SiO₂/largely crystalline HfO₂ with an oxide layer of 50% B and 50% Zr", "family": "dipole layers between amorphous silica and largely crystalline hafnia", "design": {"dopant": "B", "codopant": "Zr", "share": 50}, "added_cations_1e14_per_cm2": {"B": 3.63, "Zr": 3.63}, "method": "Learned potentials made this structure. NEP89 quenched the two films, and PET-MAD relaxed them, and then, with every mass set to 25 u, melted the middle of the stack at 5000 K, held it at 3200 K for 4.5 ps, cooled it to 1400 K in 9 ps and then to 100 K, and relaxed it. r²SCAN at 500 eV (PAW, Γ point, dipole correction) then relaxed it for up to 12 steps, towards 0.12 eV/Å. Atoms tagged 0 stayed where the potentials put them, and those tagged 2 moved as one body. The undoped stacks' and crystalline oxides' values were calculated beforehand in the DFT code, with the same PAW files. A threshold shift is the vacuum step of a blank, which is the same stack with a layer of HfO₂, less this stack's.", "check_against_measurements": "This method missed its check: for six elements, differences between mean shifts were 0.32 V off, where 0.25 was allowed and predicting no change gives 0.44. That supports a large change's direction, and not its size. The other quantities are unchecked. No measured shift was compared for B. No measured shift was compared for Zr.", "limits": "There is no silicon channel, gate metal or fixed charge, and the layer was put at the interface by hand. The potentials have no explicit long-range electrostatics. PET-MAD's energies favour large dipoles more than r²SCAN's do, so it probably exaggerates differences between layers. The slab's free faces can set its gap. The melt's height is fixed by an assumed volume for each oxide, which the added thickness mostly repeats.", "note": "This is one small glass. Its step scatters from glass to glass by 0.6 to 1.2 V, depending on the layer, so only the mean of many is a prediction. A state's shares are as the DFT code divides it among the atoms, and another division would give other shares.", "zero_of_the_shifts": "The blank only adds HfO₂ to HfO₂, which should shift nothing, yet its vacuum step lies 0.26 ± 0.05 V from that of the stack with no layer, for an unknown cause. So the zero of these shifts is unsure by about that much, and those from the blank were mostly more negative than the measured ones. This layer's mean shift is negative from the blank and positive from the stack with no layer, so the calculation doesn't show which way it moves a threshold.", "threshold_shift_of_all_cells_V": {"mean": -0.126, "standard_error": 0.064, "cells": 127, "mean_from_the_stack_with_no_layer": 0.138}, "r2SCAN": {"vacuum_step_hafnia_less_silica_eV": -1.426, "slab_gap_eV": 3.91, "highest_filled_state_shares": {"Si": 0.0, "O": 0.95, "Hf": 0.05, "Zr": 0.0, "B": 0.0}, "lowest_empty_state_shares": {"Si": 0.01, "O": 0.35, "Hf": 0.18, "Zr": 0.46, "B": 0.01}, "threshold_shift_V": 0.007, "largest_force_left_eV_per_angstrom": 0.102, "dopants": {"B": {"effective_coordination_number": 3.44, "oxygen_bond_angstrom": 1.419, "share_of_its_oxygens_on_Si": 0.31, "share_of_its_oxygens_on_Hf": 0.54}, "Zr": {"effective_coordination_number": 4.98, "oxygen_bond_angstrom": 2.06, "share_of_its_oxygens_on_Si": 0.47, "share_of_its_oxygens_on_Hf": 0.47}}, "Si_O_Si_bridges": 41, "oxygens_on_one_Si": 14, "O_O_bonds": 0}, "structure_from_the_learned_potentials": {"cell_angstrom": [10.5, 10.5, 29.0], "elements": "Si O O Si Si Si Si O O Si Si O Si O O O O O O Si O O Si O O O O Si O Si O Si O O O O O O Si O O O Si O Si O Si Si O Si O Si Si O O Si O O O O O O O Si O Si O O O O O O O O O Hf Hf Hf O O O Hf O Hf O Hf O Hf Hf Hf O O O Hf O O Hf Hf O O Hf Hf O O O Hf O O Hf O O Hf O O O O O Hf Hf O O Hf O O Hf O O Hf Hf O O O O O O O O O O O Hf O O O O O O O O Zr O B Zr O O O B B Zr O O B O O Zr O", "tags": "0001100000110101011101100110010111110111010011111000110111100100101010101212122222122221221121121121212111221112112121221122122221112112112111221111111111111111111111", "positions_angstrom": [[0.76, 0.581, 6.005], [4.452, 4.374, 8.171], [8.65, 3.185, 6.894], [4.533, 4.602, 12.054], [9.57, 5.076, 10.532], [4.683, 7.5, 6.704], [5.706, 1.906, 6.097], [0.191, 9.733, 6.712], [2.17, 0.05, 5.352], [8.631, 1.666, 6.305], [6.982, 6.256, 10.941], [4.269, 7.802, 10.494], [9.533, 9.768, 7.854], [4.795, 6.889, 17.737], [4.379, 6.017, 6.091], [10.311, 4.352, 11.779], [1.183, 1.844, 6.93], [1.322, 0.878, 10.653], [8.011, 5.032, 10.931], [8.964, 1.075, 13.534], [5.341, 3.475, 5.833], [5.473, 10.033, 9.525], [10.157, 4.764, 13.36], [3.704, 10.429, 7.607], [3.813, 7.754, 8.06], [3.445, 10.017, 11.317], [10.124, 6.622, 10.439], [9.352, 4.511, 7.498], [2.787, 3.875, 6.194], [2.223, 6.422, 13.207], [4.206, 8.718, 5.714], [6.012, 5.909, 16.952], [9.947, 10.104, 9.404], [1.884, 6.897, 18.081], [0.847, 5.78, 13.707], [8.001, 2.384, 13.552], [7.197, 1.58, 5.554], [7.449, 7.15, 12.302], [3.267, 4.304, 9.304], [5.548, 5.666, 11.34], [8.646, 0.603, 7.547], [3.767, 3.909, 10.782], [1.56, 3.396, 7.141], [2.054, 3.38, 8.687], [3.118, 7.367, 9.43], [5.142, 4.768, 19.99], [0.774, 7.716, 10.822], [2.892, 1.009, 11.001], [1.685, 8.145, 9.537], [7.62, 7.162, 7.853], [9.89, 1.242, 5.312], [4.726, 0.668, 8.637], [4.806, 9.288, 10.835], [3.103, 1.806, 12.39], [8.622, 8.436, 7.85], [10.465, 0.016, 10.903], [7.11, 6.947, 9.448], [3.799, 1.49, 9.716], [5.318, 3.571, 13.008], [9.582, 4.357, 9.094], [0.354, 4.46, 6.862], [0.194, 9.03, 11.566], [4.675, 0.869, 5.378], [4.265, 4.461, 6.546], [9.586, 0.842, 11.996], [3.661, 10.243, 5.982], [2.709, 5.813, 9.444], [8.454, 5.859, 7.269], [1.882, 7.058, 11.774], [5.608, 1.663, 7.714], [10.261, 3.543, 14.367], [6.298, 7.531, 6.966], [2.508, 7.616, 14.254], [6.561, 1.544, 23.686], [9.689, 7.061, 17.87], [5.123, 1.543, 22.16], [8.665, 8.308, 16.413], [10.378, 5.038, 22.156], [6.235, 10.292, 21.873], [9.006, 5.037, 23.624], [3.709, 6.798, 21.681], [10.373, 1.542, 22.157], [2.481, 1.506, 19.775], [5.12, 8.544, 22.166], [3.707, 10.296, 21.678], [7.708, 10.291, 23.258], [8.967, 3.282, 21.673], [1.055, 5.028, 18.261], [7.711, 6.79, 23.258], [7.711, 3.287, 23.256], [2.915, 9.904, 14.526], [1.062, 4.946, 16.272], [3.749, 8.548, 23.638], [3.417, 6.908, 19.474], [10.169, 0.929, 14.71], [8.961, 6.792, 21.674], [3.45, 10.36, 19.516], [8.608, 10.316, 19.538], [1.309, 8.543, 23.685], [10.143, 5.1, 19.93], [2.458, 6.792, 23.263], [0.641, 3.109, 16.074], [6.244, 3.291, 21.865], [9.618, 1.541, 19.935], [1.647, 10.192, 17.448], [3.509, 3.145, 19.376], [0.994, 3.29, 21.865], [6.566, 5.039, 23.686], [5.954, 1.072, 16.58], [7.357, 2.299, 16.141], [7.192, 7.032, 17.304], [2.46, 3.29, 23.259], [5.052, 2.241, 18.062], [0.105, 8.599, 15.92], [0.987, 6.792, 21.872], [4.833, 8.499, 19.954], [0.985, 10.293, 21.872], [8.659, 6.863, 19.59], [2.456, 10.294, 23.262], [9.001, 8.542, 23.629], [7.576, 5.168, 19.654], [5.902, 8.635, 18.145], [3.751, 1.543, 23.634], [3.716, 3.289, 21.677], [8.921, 3.397, 19.502], [6.236, 6.793, 21.875], [1.314, 5.04, 23.685], [10.372, 8.543, 22.158], [5.127, 5.04, 22.162], [6.923, 0.723, 18.703], [9.372, 9.752, 17.811], [7.463, 8.516, 19.501], [8.957, 10.293, 21.671], [2.591, 5.065, 19.704], [5.069, 1.442, 20.131], [6.561, 8.542, 23.688], [10.059, 8.572, 20.013], [4.575, 10.092, 17.809], [1.308, 1.546, 23.687], [6.947, 9.505, 16.514], [0.721, 8.586, 18.229], [2.296, 8.696, 19.658], [3.755, 5.041, 23.63], [9.001, 1.537, 23.631], [5.43, 0.34, 14.658], [4.897, 2.591, 15.436], [8.088, 10.255, 13.873], [6.145, 5.371, 15.45], [5.857, 9.338, 12.027], [3.742, 1.476, 14.233], [7.934, 7.626, 14.544], [3.454, 8.58, 14.457], [6.614, 3.458, 14.648], [9.953, 3.478, 17.79], [2.152, 3.362, 17.909], [8.722, 5.552, 13.632], [6.339, 4.462, 19.248], [8.069, 6.751, 13.481], [1.14, 10.292, 15.518], [6.12, 4.619, 17.862], [2.103, 1.78, 15.404], [6.011, 1.842, 19.102], [4.74, 8.286, 14.606], [3.444, 5.394, 12.986], [6.434, 9.194, 13.891], [6.882, 3.002, 19.402]]}, "structure_after_r2SCAN": {"cell_angstrom": [10.5, 10.5, 29.0], "elements": "Si O O Si Si Si Si O O Si Si O Si O O O O O O Si O O Si O O O O Si O Si O Si O O O O O O Si O O O Si O Si O Si Si O Si O Si Si O O Si O O O O O O O Si O Si O O O O O O O O O Hf Hf Hf O O O Hf O Hf O Hf O Hf Hf Hf O O O Hf O O Hf Hf O O Hf Hf O O O Hf O O Hf O O Hf O O O O O Hf Hf O O Hf O O Hf O O Hf Hf O O O O O O O O O O O Hf O O O O O O O O Zr O B Zr O O O B B Zr O O B O O Zr O", "tags": "0001100000110101011101100110010111110111010011111000110111100100101010101212122222122221221121121121212111221112112121221122122221112112112111221111111111111111111111", "positions_angstrom": [[0.76, 0.581, 6.005], [4.452, 4.374, 8.171], [8.65, 3.185, 6.894], [4.611, 4.474, 11.938], [9.524, 4.918, 10.558], [4.683, 7.5, 6.704], [5.706, 1.906, 6.097], [0.191, 9.733, 6.712], [2.17, 0.05, 5.352], [8.631, 1.666, 6.305], [6.962, 6.108, 10.866], [4.114, 8.006, 10.529], [9.533, 9.768, 7.854], [4.912, 6.417, 17.363], [4.379, 6.017, 6.091], [10.321, 4.025, 11.624], [1.183, 1.844, 6.93], [1.578, 0.43, 10.638], [7.938, 4.839, 10.856], [9.145, 0.753, 13.484], [5.341, 3.475, 5.833], [5.522, 10.051, 9.49], [10.244, 4.351, 13.214], [3.704, 10.429, 7.607], [3.813, 7.754, 8.06], [3.995, 10.317, 11.693], [10.104, 6.446, 10.624], [9.352, 4.511, 7.498], [2.787, 3.875, 6.194], [2.256, 6.106, 13.207], [4.206, 8.718, 5.714], [6.142, 5.47, 16.642], [9.999, 10.066, 9.389], [2.026, 6.373, 17.73], [0.83, 5.476, 13.562], [8.116, 2.003, 13.425], [7.197, 1.58, 5.554], [7.507, 6.822, 12.296], [3.279, 4.288, 9.291], [5.457, 5.68, 11.196], [8.646, 0.603, 7.547], [3.83, 3.775, 10.696], [1.56, 3.396, 7.141], [2.054, 3.38, 8.687], [3.1, 7.38, 9.432], [5.209, 4.271, 19.594], [0.784, 7.522, 10.908], [3.008, 1.008, 11.052], [1.594, 7.992, 9.568], [7.62, 7.162, 7.853], [9.89, 1.242, 5.312], [4.726, 0.668, 8.637], [5.004, 9.309, 10.849], [2.948, 1.905, 12.383], [8.622, 8.436, 7.85], [10.594, -0.185, 10.879], [7.136, 6.889, 9.432], [3.802, 1.452, 9.71], [5.584, 3.481, 12.718], [9.582, 4.357, 9.094], [0.354, 4.46, 6.862], [0.152, 8.841, 11.581], [4.675, 0.869, 5.378], [4.265, 4.461, 6.546], [9.848, 0.718, 11.984], [3.661, 10.243, 5.982], [2.79, 5.805, 9.52], [8.454, 5.859, 7.269], [1.942, 6.978, 11.881], [5.608, 1.663, 7.714], [10.464, 3.04, 14.057], [6.298, 7.531, 6.966], [2.671, 7.119, 14.394], [6.627, 1.015, 23.3], [9.844, 6.543, 17.553], [5.189, 1.014, 21.774], [8.847, 7.858, 16.199], [10.445, 4.509, 21.77], [6.301, 9.763, 21.487], [9.072, 4.508, 23.238], [3.776, 6.269, 21.294], [10.439, 1.013, 21.771], [2.543, 0.991, 19.428], [5.187, 8.015, 21.78], [3.774, 9.767, 21.292], [7.774, 9.762, 22.872], [9.034, 2.754, 21.286], [1.132, 4.524, 17.898], [7.777, 6.261, 22.872], [7.778, 2.758, 22.87], [3.08, 9.404, 14.32], [1.144, 4.43, 15.946], [3.816, 8.019, 23.252], [3.539, 6.35, 19.116], [10.294, 0.593, 14.742], [9.027, 6.264, 21.287], [3.48, 9.836, 19.098], [8.678, 9.841, 19.193], [1.375, 8.014, 23.299], [10.198, 4.578, 19.556], [2.524, 6.264, 22.876], [0.797, 2.545, 15.786], [6.31, 2.762, 21.479], [9.706, 1.041, 19.574], [1.889, 9.653, 17.282], [3.573, 2.616, 19.015], [1.061, 2.761, 21.479], [6.633, 4.51, 23.3], [6.073, 0.588, 16.23], [7.42, 1.886, 15.924], [7.35, 6.535, 17.094], [2.526, 2.761, 22.873], [5.103, 1.739, 17.683], [0.283, 8.145, 15.684], [1.054, 6.263, 21.486], [4.926, 7.981, 19.58], [1.052, 9.764, 21.486], [8.713, 6.341, 19.217], [2.522, 9.765, 22.876], [9.068, 8.014, 23.242], [7.64, 4.646, 19.3], [6.007, 8.163, 17.823], [3.817, 1.014, 23.248], [3.783, 2.76, 21.29], [8.984, 2.884, 19.121], [6.302, 6.264, 21.488], [1.381, 4.511, 23.299], [10.438, 8.014, 21.772], [5.194, 4.511, 21.775], [6.998, 0.219, 18.353], [9.561, 9.306, 17.53], [7.573, 8.042, 19.17], [9.024, 9.764, 21.285], [2.667, 4.529, 19.339], [5.127, 0.925, 19.742], [6.628, 8.013, 23.302], [10.147, 8.022, 19.67], [4.68, 9.587, 17.432], [1.375, 1.017, 23.3], [7.082, 9.013, 16.199], [0.867, 8.033, 17.978], [2.402, 8.123, 19.389], [3.821, 4.512, 23.244], [9.068, 1.008, 23.245], [5.625, -0.142, 14.326], [5.005, 2.107, 15.017], [8.346, 9.856, 13.7], [6.29, 5.032, 15.119], [6.248, 8.998, 11.765], [3.856, 0.935, 13.89], [8.178, 7.174, 14.418], [3.638, 8.093, 14.298], [6.712, 3.092, 14.396], [10.049, 2.955, 17.44], [2.218, 2.825, 17.544], [8.755, 5.048, 13.497], [6.416, 3.943, 18.863], [8.178, 6.282, 13.387], [1.332, 9.817, 15.364], [6.215, 4.127, 17.474], [2.302, 1.218, 15.181], [6.064, 1.339, 18.725], [4.934, 7.818, 14.207], [3.467, 5.093, 12.912], [6.699, 8.743, 13.669], [6.93, 2.494, 19.025]]}, "run_times": ["melt and quench of 2 cells with the learned potential PET-MAD, 64 runs (166 atoms): 2,030 to 6,661 s each on 4 vCPUs (AMD EPYC, Intel Xeon).", "r²SCAN relaxation, 127 runs (166 atoms): 93 to 760 s each on 16 vCPUs (AMD EPYC, Intel Xeon).", "HSE06 single point, 4 runs (166 atoms): 392 to 608 s each on 16 vCPUs (AMD EPYC)."]}